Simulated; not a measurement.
{"formula": "Cs2Bi2SnS6", "space_group": "C2/m", "property": "band gap", "method": {"name": "HSE06, without phonons or spin–orbit coupling, but for the values that name the coupling", "program": "dft", "known_error": "In our tests on 56 compounds of Tl, Pb or Bi, HSE06 without spin–orbit coupling missed the measured gap by 0.5 eV on average, and was usually too wide."}, "notes": ["HSE06's band edges were sought on its k-mesh, at points where the ground state's bands lie at or near their edges, and where its own levels pointed to a narrower gap. So a place that symmetry doesn't fix is usually taken from those bands, and is only rough.", "The change that spin–orbit coupling makes to the gap is from HSE06 made self-consistent with it.", "In our tests on 16 gaps under 4 eV, HSE06 with the coupling was 0.2 eV narrower than measured on average, and it can be 1 eV narrower in an ionic crystal.", "Coordinates of k are in the reciprocal axes of the conventional cell."], "values": {"band_gap_eV": 2.03, "gap_type": "indirect", "valence_top_at": "zone-boundary point k = (0.5, 0.5, 0)", "conduction_bottom_at": "near k = (0.33, 1, −0.33)", "least_direct_gap_eV": 2.23, "least_direct_gap_at": "zone-boundary point k = (0, 0, 0.5)", "band_gap_with_spin_orbit_eV": 1.72, "least_direct_gap_with_spin_orbit_eV": 1.75}, "structure": {"cell": {"a": 6.925, "b": 11.907, "c": 8.588, "beta": 107.04}, "sites": [["Cs", "4g", 0, 0.1744, 0], ["Bi", "4h", 0, 0.3322, 0.5], ["Sn", "2c", 0, 0, 0.5], ["S", "4i", 0.2378, 0, 0.3189], ["S", "8j", 0.2212, 0.1529, 0.6839]], "relaxed_in": "r²SCAN+rVV10", "starting_structure": "a calculated one from the Alexandria database"}, "ground_state": {"method": "r²SCAN+rVV10", "program": "dft", "energy_above_hull_meV_per_atom": 19, "band_gap_eV": 1.56, "band_gap_with_spin_orbit_eV": 1.38, "magnetic_order": "none"}, "run_times": {"this_property": ["HSE06 single point with band energies, 2 runs (11 atoms): 12 s (12 k-points, bands at 3 k-points) and 34 s (30 k-points, bands at 8 k-points) on 16 vCPUs (Intel Xeon).", "HSE06+SOC single point with band energies (11 atoms, 12 k-points, bands at 3 k-points): 1.9 min on 16 vCPUs (Intel Xeon).", "Together these used 42 vCPU-minutes."]}}